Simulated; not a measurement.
{"formula": "Ba4N12Te", "space_group": "R-3", "property": "electric field gradients and quadrupole couplings", "method": {"name": "r²SCAN", "program": "dft", "known_error": "In our tests on 74 crystals, 83 quadrupole couplings of various elements lay typically 10% from the measured ones, and within 25% four times in five, though small ones can be far off."}, "notes": ["The gradients are for atoms at rest. Vzz is the tensor's principal value of largest size. A coupling is the size of eQVzz/h, for the isotope's tabulated quadrupole moment Q (Stone, IAEA, INDC(NDS)-0833, 2021). A site's number counts its element's sites in the structure's order.", "Spin–orbit coupling is left out, which can move the gradients at and beside Te. In our tests it moved some heavy elements' by next to nothing, and Bi's in Bi₂Se₃ by over half."], "caution": "Some of these results are doubtful; see the notes after them.", "values": {"sites": {"Ba1": {"Vzz_1e21_V_per_m2": 9.99, "asymmetry": 0.0, "isotope": "137Ba", "quadrupole_coupling_size_MHz": 57.0, "highest_NQR_line_MHz": 28.5}, "Ba2": {"Vzz_1e21_V_per_m2": -11.4, "asymmetry": 0.28, "isotope": "137Ba", "quadrupole_coupling_size_MHz": 65.3, "highest_NQR_line_MHz": 33.1}, "N1": {"Vzz_1e21_V_per_m2": -6.13, "asymmetry": 0.71, "Vzz_axis": "towards a neighbouring N", "isotope": "14N", "quadrupole_coupling_size_MHz": 3.03, "highest_NQR_line_MHz": 2.81}, "N2": {"Vzz_1e21_V_per_m2": -5.78, "asymmetry": 0.8, "Vzz_axis": "towards a neighbouring N", "isotope": "14N", "quadrupole_coupling_size_MHz": 2.86, "highest_NQR_line_MHz": 2.72}, "Te": {"Vzz_1e21_V_per_m2": 6.02, "asymmetry": 0.0}}}, "structure": {"cell": {"a": 11.637, "c": 8.675}, "sites": [["Ba", "3a", 0, 0, 0], ["Ba", "9e", 0.5, 0, 0], ["N", "18f", 0.0305, 0.2575, 0.912], ["N", "18f", 0.0497, 0.4502, 0.7043], ["Te", "3b", 0, 0, 0.5]], "relaxed_in": "r²SCAN", "starting_structure": "a calculated one from the Alexandria database"}, "ground_state": {"method": "r²SCAN", "program": "dft", "energy_above_hull_meV_per_atom": 82, "magnetic_order": "none"}, "notes_on_the_results": {"notes": ["By Löwdin's projections, N1's p orbital along the axis of Vzz holds 1.29 electrons, and the two across it 1.14 each on average; N2's p orbital along the axis of Vzz holds 1.28 electrons, and the two across it 1.15 each on average. These counts move charge from anions to cations, so they compare only between sites with like neighbours, and to about 0.03 electron. In our tests an imbalance of under 0.2 electron followed the gradient poorly.", "At Ba1, Ba2 and Te, a coarser mesh of k-points may change the gradient by up to a quarter, or by 0.04 × 10²¹ V/m² where it is small.", "Where the asymmetry is near 1, Vzz's sign and axis say little."]}, "run_times": {"this_property": ["r²SCAN single point with electric field gradients, 2 runs (17 atoms): 10 s (7×7×7 k-mesh) and 14 s (686 k-points) on 16 vCPUs (AMD EPYC).", "r²SCAN single point (17 atoms, 7×7×7 k-mesh): 14 s on 16 vCPUs (AMD EPYC).", "Together these used 10 vCPU-minutes."]}}